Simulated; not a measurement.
{"formula": "Y3Mg3RhZn2", "space_group": "P-62m", "property": "Bader charges", "method": {"name": "r²SCAN, with Bader's analysis of the density", "program": "our DFT code", "known_error": "In our tests on over 100 crystals, our DFT code's and VASP's mean charges of an element differed by 0.01 e in the median, and by about 0.3 e at most, in perchlorates, where our DFT code's match a calculation with all the electrons."}, "notes": ["A Bader charge is not an oxidation state: in a salt it's usually smaller, and in an alloy it also counts how the atoms share the space.", "Our own script averages the atoms' charges, and gives any maximum of the density on a bond between two like atoms of a non-metal or metalloid to those atoms.", "Electrons between the atoms, as in an electride, count as an atom's unless the density has a maximum there."], "values": {"mean_charges_e": {"Y": 1.51, "Mg": 1.31, "Rh": -3.75, "Zn": -2.35}, "mean_basin_volumes_Å3": {"Y": 18.4, "Mg": 8.5, "Rh": 45.6, "Zn": 36.7}}, "structure": {"cell": {"a": 7.357, "c": 4.263}, "sites": [["Y", "3f", 0.4025, 0, 0], ["Mg", "3g", 0.7634, 0, 0.5], ["Rh", "1a", 0, 0, 0], ["Zn", "2d", "1/3", "2/3", 0.5]], "relaxed_in": "r²SCAN", "starting_structure": "a calculated one from the Open Quantum Materials Database"}, "ground_state": {"method": "r²SCAN", "program": "our DFT code", "energy_above_hull_meV_per_atom": 43, "magnetic_order": "none"}, "run_times": {"this_property": ["Our DFT code, r²SCAN single point with Bader charges (9 atoms, 588 k-points): 26 s on 4 vCPUs (AMD EPYC)."]}}